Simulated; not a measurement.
{"formula": "Zr4CoRu3", "space_group": "P4/mmm", "property": "orbital make-up of the electronic states", "method": {"name": "r²SCAN, with Löwdin's projections of the states", "program": "our DFT code", "known_error": "In our tests on 61 crystals, our DFT code and VASP agreed within 0.05 eV on a centre and 1 point on a share nine times in ten, but another choice of orbitals often changes a share by 10 to 60% of itself, and typically moves a centre by 0.1 eV, or by 0.3 for an early metal's d and 0.7 for a metal's p."}, "notes": ["Our DFT code projects the states on free atoms' orbitals, made orthogonal by Löwdin's method, and our own script averages over energy, so counts and shares are approximate.", "A shell's centre is the mean energy of the middle 80% of its filled states, over all its element's atoms, and its marks are the means around their 10% and 90% points. Its count includes its share of the bonds, so a formally empty shell has one too.", "Energies are from the Fermi level, and states are counted down to −12 eV, or −17 for Zr 4d. A shell may have gaps between its marks, so its centre is a mean and needn't be a level. Weight in a distant band can pull a mark far out, and the centre too.", "Densities of states are of both spins, and are converged to about 5%, except beside narrow peaks and in dips. Those at the Fermi level are averaged over about 0.1 eV, so beside a steep edge they take in its tail.", "The rest of the states lies in shells that aren't named, such as most elements' outer s, or in no orbital, as between the atoms. Most metals' empty p shells aren't projected on, so their neighbours' counts and shares take in part of that weight.", "The remaining notes are on the crystal's structure and ground state.", "r²SCAN puts the magnetic metals Cr, Fe and Co too low in energy beside many of their compounds, so one that has been made can seem unstable, most of all where that element is among its competing phases.", "r²SCAN can give a metal moments that are too large, or that the real one lacks, and can choose the wrong order."], "structure": {"cell": {"a": 3.242, "c": 13.048}, "sites": [["Zr", "2g", 0, 0, 0.1227], ["Zr", "2g", 0, 0, 0.3742], ["Co", "1c", 0.5, 0.5, 0], ["Ru", "1d", 0.5, 0.5, 0.5], ["Ru", "2h", 0.5, 0.5, 0.2493]], "relaxed_in": "r²SCAN", "starting_structure": "a calculated one from the Alexandria database"}, "values": {"filled_shells": {"Zr 4d": {"electrons_per_atom": 3.0, "centre_eV": -2.7, "lower_mark_eV": -4.3, "upper_mark_eV": -0.8}, "Co 3d": {"electrons_per_atom": 7.7, "centre_eV": -2.38, "lower_mark_eV": -3.8, "upper_mark_eV": -1.3}, "Ru 4d": {"electrons_per_atom": 7.4, "centre_eV": -2.7, "lower_mark_eV": -4.1, "upper_mark_eV": -1.4}}, "states_at_the_fermi_level_per_eV_per_atom": 0.38, "mean_states_per_eV_per_atom_in_ranges_from_the_fermi_level": {"−1.5 to 0 eV": 0.64, "−0.3 to 0 eV": 0.44, "0 to 0.3 eV": 0.33, "0 to 1.5 eV": 0.86}, "shares_at_the_fermi_level_percent": {"Zr 4d": 52, "Ru 4d": 20, "Co 3d": 8, "the rest": 20}, "states_at_the_fermi_level_per_eV_per_atom_of_its_element": {"Zr 4d": 0.4, "Co 3d": 0.24, "Ru 4d": 0.2}}, "ground_state": {"method": "r²SCAN", "program": "our DFT code", "energy_above_hull_meV_per_atom": 7, "magnetic_order": "ferromagnetic"}, "notes_on_the_results": {"notes": ["Within 1.5 eV of the Fermi level the density of states, per eV and atom and averaged over about 0.1 eV, is highest (1.61) at the upper end of that range. Within 1.5 eV of the Fermi level it is lowest (0.31) at +0.15 eV."]}, "run_times": {"this_property": ["Our DFT code, r²SCAN single point with density of states (8 atoms, 363 k-points, 2,000-point k-mesh for the density of states, spin-polarised): 29 s on 16 vCPUs (AMD EPYC)."]}}